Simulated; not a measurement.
{"formula": "Xe", "space_group": "P6_3/mmc", "property": "refractive index and optical absorption", "method": {"name": "r²SCAN+rVV10 by independent particles, moved to HSE06's gap, without excitons, local fields, phonons or spin–orbit coupling", "program": "dft", "known_error": "In our tests on three crystals of molecules or rare-gas atoms the refractive index was 6 to 9% too high, partly because their relaxed cells are denser than the measured ones."}, "notes": ["The onsets rest on HSE06's gap, which is too narrow in such crystals, and leave out excitons, which lower a real edge and so take back much of that error, or reverse it. In our two tests, that gap lay 0.3 and 0.4 eV above the measured edge of absorption.", "The remaining notes are on the crystal's structure and ground state.", "In a crystal of molecules, the gap in r²SCAN+rVV10 was typically 35 to 45% narrower than by G₀W₀ in our tests.", "With spin–orbit coupling a gap in r²SCAN+rVV10 is usually too narrow, so it needn't be nearer the real one than the gap without."], "caution": "Some of these results are doubtful; see the notes after them.", "structure": {"cell": {"a": 4.326, "c": 7.063}, "sites": [["Xe", "2c", "1/3", "2/3", 0.25]], "relaxed_in": "r²SCAN+rVV10", "starting_structure": "a calculated one from the Materials Project"}, "values": {"refractive_index_at_long_wavelengths": 1.56, "electronic_permittivity": 2.42, "refractive_index_at_589_nm": 1.57, "birefringence_at_long_wavelengths": 0.0, "birefringence_at_589_nm": 0.0, "abbe_number": 50, "onset_of_direct_absorption_at_1_per_μm_eV": 7.41, "onset_above_band_gap_eV": 0.01, "onset_of_direct_absorption_at_10_per_μm_eV": 8.11, "direct_absorption_at_589_nm_per_μm": 0, "efficiency_of_an_ideal_solar_cell_0.5_μm_thick_by_direct_absorption_percent": 0.0}, "measured": ["Measured on Xe (solid, Fm-3m): electronic permittivity 2.", "Measured on Xe (solid, Fm-3m): electronic permittivity 2.2.", "Measured on Xe (solid, Fm-3m): electronic permittivity 2.22 (low-frequency optical dielectric constant of bulk solid).", "Measured on Xe (solid, Fm-3m): refractive index 1.49 (40 K).", "Measured on Xe (solid, Fm-3m): refractive index 1.49 (at 488 nm, 60 K).", "Measured on Xe (solid, Fm-3m): refractive index 1.485 (at 589 nm, 80 K)."], "ground_state": {"method": "r²SCAN+rVV10", "program": "dft", "energy_above_hull_meV_per_atom": 0, "magnetic_order": "none"}, "notes_on_the_results": {"notes": ["Every transition is moved up by 0.57 eV, which makes the least direct gap 7.40 eV, as in HSE06. That is also its band gap.", "The transition across r²SCAN+rVV10's least direct gap, at Γ, is allowed: its Kane energy 2|p|²/m is 11.02 eV, as a mean over polarisations. That is summed over the 3 transitions within about 0.03 eV of the lowest.", "Up to 14 eV, the mean ε₂, smoothed by 0.1 eV, has peaks of 5.3 at 9.6 eV, 5.6 at 10.9 eV and 4.5 at 11.9 eV.", "Spin–orbit coupling, which is left out, narrows the least direct gap by 0.47 eV, and may move the onsets by as much."]}, "run_times": {"this_property": ["HSE06 single point with band energies (2 atoms, 75 k-points, bands at 4 k-points): 7 s on 16 vCPUs (AMD EPYC).", "r²SCAN+rVV10 single point with independent-particle optics (2 atoms, 196 k-points, 31 bands, k·p interpolation between the k-points): 20 s on 4 vCPUs (AMD EPYC).", "r²SCAN+rVV10 single point with independent-particle optics (2 atoms, 196 k-points, 1 k-point for the optics, 13 empty bands): 7 s on 4 vCPUs (AMD EPYC).", "Together these used 3.7 vCPU-minutes."]}}